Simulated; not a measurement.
{"material": "monolayer HfS₂ on Cu₃Au(111)", "family": "contacts to monolayer semiconductors", "design": {"channel": "HfS2", "contact": "Cu3Au", "face": null}, "system": "monolayer HfS₂ on Cu₃Au(111)", "channel": "HfS₂", "contact": "Cu₃Au", "contact_structure": "L1₂", "contact_face": "(111)", "method": "One unstrained sheet on a slab of the contact, relaxed in r²SCAN+rVV10 by our DFT code, with 0.1 eV of Gaussian smearing, from a structure that the learned potential PET-MAD had chosen and relaxed. The free sheet's HSE06 band edges, with spin–orbit shifts from r²SCAN in VASP, are placed by the electrostatic potential at the sheet's innermost atoms. The values are the cells' weighted mean.", "check_against_measurements": {"summary": "Against published spectra of 18 monolayers on clean conductors (such as those of Bruix et al.), hole barriers were 0.20 eV off (root mean square, and 0.64 at worst), and the change from one channel to another 0.13 eV off, while three monolayer transistors' electron barriers (Xing et al. and Liu et al.) were 0.16 to 0.63 eV under the calculated ones. The change from one contact to another is much less sure: in those spectra it was 0.23 eV off, no better than predicting no change (0.20), and in devices, mostly of thicker flakes that were calculated as one sheet, it was 0.34 eV off against 0.42, a gain that rests on one laboratory's series, with only 5 of 14 large calculated changes measured at half their size or more. One more measured contact gave no result, as its relaxation didn't settle. A later comparison, with one spectrum each of MoSSe, WSSe, PtTe₂, phosphorene, arsenene and PbI₂ (such as that of Sakano et al.), was worse: their hole barriers were 0.38 eV off (0.73 for phosphorene), and a change of channel 0.41 eV, against 0.73 for predicting none. Beyond those, only the dichalcogenides of Mo and W, PtSe₂, InSe and GaSe were compared. The other properties, the metallic compounds and most of the other contacts weren't.", "properties": {"electron barrier": {"bar": "missed, with an error of 0.23 eV in a change of contact in spectra, against 0.20 for predicting no change, though it met the bar in devices and, over all the spectra, for a change of channel", "least_change_taken_as_resolved": "0.45 eV"}, "hole barrier": {"bar": "missed, with an error of 0.23 eV in a change of contact in spectra, against 0.20 for predicting no change, though it met the bar in devices and, over all the spectra, for a change of channel", "least_change_taken_as_resolved": "0.45 eV"}}, "failed": {"a barrier's change between two contacts, against spectra": "an error in a change of 0.23 eV, against a bar of 0.40 and 0.20 for predicting no change, though it beat that against devices"}}, "limits": "This is an ideal, clean and static contact to an undoped sheet, unlike a metal that is evaporated straight onto one. The free sheet's edges are moved rigidly, which leaves out the contact's screening of the gap and the mixing of their states. Barriers read from transistors can be far lower. Only pure Fe, Co and Ni have spin, and no charge density wave is looked for, though a contact's free top layer can relax into one. The sheet can shift one thin slab's work function by up to about 0.3 eV.", "caution": "Some of these results are doubtful; see the notes after them.", "definitions": "The electron barrier is the sheet's conduction edge less the Fermi level, and the hole barrier the Fermi level less its valence edge. The spacing is between the two facing planes of atoms. The work of separation parts the two without letting either relax.", "free_sheet": {"structure": "1T", "lattice_A": [3.633, 3.633], "ionisation_energy_eV": 6.946, "electron_affinity_eV": 4.893}, "values": {"electron_barrier_eV": 0.277, "hole_barrier_eV": 1.777, "work_function_of_slab_underside_eV": 4.797, "vacuum_level_change_on_adding_sheet_eV": 0.242, "rigid_work_of_separation_J_per_m2": 0.89, "spacing_between_outer_planes_A": 2.307}, "cells": [{"contact_thickness": "5 planes", "contact_strains": [0.0368, 0.0368], "area_A2": 102.89, "weight": 0.5, "values": {"electron_barrier_eV": 0.272, "hole_barrier_eV": 1.781, "work_function_of_slab_underside_eV": 4.779, "vacuum_level_change_on_adding_sheet_eV": 0.257, "rigid_work_of_separation_J_per_m2": 0.893, "spacing_between_outer_planes_A": 2.311}, "largest_force_eV_per_A": 0.025, "structure_from_learned_potential": {"cell_A": [[10.9, 0.0, 0.0], [-5.45, 9.439, 0.0], [0.0, 0.0, 27.761]], "symbols": ["Hf", "S", "S", "Hf", "S", "S", "Hf", "S", "S", "Hf", "S", "S", "Hf", "S", "S", "Hf", "S", "S", "Hf", "S", "S", "Hf", "S", "S", "Hf", "S", "S", "Au", "Au", "Au", "Au", "Cu", "Cu", "Cu", "Cu", "Cu", "Cu", "Cu", "Cu", "Cu", "Cu", "Cu", "Cu", "Au", "Au", "Au", "Au", "Cu", "Cu", "Cu", "Cu", "Cu", "Cu", "Cu", "Cu", "Cu", "Cu", "Cu", "Cu", "Au", "Au", "Au", "Au", "Cu", "Cu", "Cu", "Cu", "Cu", "Cu", "Cu", "Cu", "Cu", "Cu", "Cu", "Cu", "Au", "Au", "Au", "Au", "Cu", "Cu", "Cu", "Cu", "Cu", "Cu", "Cu", "Cu", "Cu", "Cu", "Cu", "Cu", "Au", "Au", "Au", "Au", "Cu", "Cu", "Cu", "Cu", "Cu", "Cu", "Cu", "Cu", "Cu", "Cu", "Cu", "Cu"], "positions_A": [[4.578, 3.644, 19.381], [4.634, 5.766, 20.759], [6.31, 4.683, 17.769], [2.77, 6.779, 19.38], [2.766, 8.954, 20.654], [4.537, 7.762, 17.77], [0.949, 9.931, 19.173], [1.013, 11.995, 20.651], [2.774, 10.977, 17.653], [8.218, 3.643, 19.173], [8.219, 5.715, 20.626], [10.125, 4.68, 17.769], [6.405, 6.788, 19.23], [6.385, 8.892, 20.631], [8.22, 7.834, 17.683], [4.589, 9.931, 19.182], [4.522, 11.996, 20.655], [6.44, 11.059, 17.773], [11.859, 3.643, 19.384], [11.804, 5.766, 20.759], [13.666, 4.687, 17.945], [10.034, 6.787, 19.228], [10.055, 8.893, 20.626], [11.903, 7.76, 17.768], [8.218, 9.931, 19.232], [8.219, 11.973, 20.761], [9.993, 11.062, 17.77], [5.454, -0.003, 15.367], [2.73, 4.716, 15.41], [-0.004, 0.001, 15.368], [-2.72, 4.718, 15.366], [2.723, 9.541, 15.354], [5.489, 4.792, 15.433], [-2.725, 9.486, 15.381], [-0.03, 4.799, 15.431], [1.276, 7.064, 15.431], [4.041, 2.287, 15.432], [-4.128, 7.055, 15.382], [-1.455, 2.309, 15.351], [4.178, 7.061, 15.428], [6.895, 2.312, 15.343], [-1.335, 7.063, 15.399], [1.422, 2.287, 15.429], [2.725, 7.866, 13.349], [5.45, 3.146, 13.349], [-2.725, 7.866, 13.349], [0.0, 3.146, 13.349], [5.45, 7.866, 13.325], [8.175, 3.146, 13.325], [0.0, 7.866, 13.325], [2.725, 3.146, 13.325], [4.087, 5.506, 13.325], [6.812, 0.787, 13.325], [-1.362, 5.506, 13.325], [1.362, 0.787, 13.325], [6.812, 5.506, 13.325], [9.537, 0.787, 13.325], [1.362, 5.506, 13.325], [4.087, 0.787, 13.325], [5.45, 6.293, 11.227], [8.175, 1.573, 11.227], [0.0, 6.293, 11.227], [2.725, 1.573, 11.227], [-2.725, 6.293, 11.243], [0.0, 1.573, 11.243], [2.725, 6.293, 11.243], [5.45, 1.573, 11.243], [6.812, 3.933, 11.243], [4.087, 8.653, 11.243], [1.362, 3.933, 11.243], [-1.362, 8.653, 11.243], [-1.362, 3.933, 11.243], [-4.087, 8.653, 11.243], [4.087, 3.933, 11.243], [1.362, 8.653, 11.243], [-2.725, 4.72, 9.17], [0.0, 0.0, 9.17], [2.725, 4.72, 9.17], [5.45, 0.0, 9.17], [0.0, 4.72, 9.122], [-2.725, 9.439, 9.122], [5.45, 4.72, 9.122], [2.725, 9.439, 9.122], [-1.362, 2.36, 9.122], [-4.087, 7.08, 9.122], [4.087, 2.36, 9.122], [1.362, 7.08, 9.122], [1.362, 2.36, 9.122], [-1.362, 7.08, 9.122], [6.812, 2.36, 9.122], [4.087, 7.08, 9.122], [0.0, 3.146, 7.0], [-2.725, 7.866, 7.0], [5.45, 3.146, 7.0], [2.725, 7.866, 7.0], [2.725, 3.146, 7.086], [0.0, 7.866, 7.086], [8.175, 3.146, 7.086], [5.45, 7.866, 7.086], [1.362, 0.787, 7.086], [-1.362, 5.506, 7.086], [6.812, 0.787, 7.086], [4.087, 5.506, 7.086], [4.087, 0.787, 7.086], [1.362, 5.506, 7.086], [9.537, 0.787, 7.086], [6.812, 5.506, 7.086]]}, "structure_after_dft": {"cell_A": [[10.9, 0.0, 0.0], [-5.45, 9.439, 0.0], [0.0, 0.0, 27.761]], "symbols": ["Hf", "S", "S", "Hf", "S", "S", "Hf", "S", "S", "Hf", "S", "S", "Hf", "S", "S", "Hf", "S", "S", "Hf", "S", "S", "Hf", "S", "S", "Hf", "S", "S", "Au", "Au", "Au", "Au", "Cu", "Cu", "Cu", "Cu", "Cu", "Cu", "Cu", "Cu", "Cu", "Cu", "Cu", "Cu", "Au", "Au", "Au", "Au", "Cu", "Cu", "Cu", "Cu", "Cu", "Cu", "Cu", "Cu", "Cu", "Cu", "Cu", "Cu", "Au", "Au", "Au", "Au", "Cu", "Cu", "Cu", "Cu", "Cu", "Cu", "Cu", "Cu", "Cu", "Cu", "Cu", "Cu", "Au", "Au", "Au", "Au", "Cu", "Cu", "Cu", "Cu", "Cu", "Cu", "Cu", "Cu", "Cu", "Cu", "Cu", "Cu", "Au", "Au", "Au", "Au", "Cu", "Cu", "Cu", "Cu", "Cu", "Cu", "Cu", "Cu", "Cu", "Cu", "Cu", "Cu"], "positions_A": [[4.572, 3.649, 19.314], [4.625, 5.764, 20.699], [6.292, 4.702, 17.692], [2.764, 6.78, 19.321], [2.762, 8.968, 20.552], [4.534, 7.746, 17.697], [0.942, 9.934, 19.07], [1.016, 11.995, 20.548], [2.767, 10.983, 17.532], [8.214, 3.65, 19.07], [8.213, 5.701, 20.547], [10.137, 4.701, 17.698], [6.393, 6.787, 19.177], [6.366, 8.906, 20.547], [8.215, 7.838, 17.626], [4.586, 9.933, 19.076], [4.51, 11.996, 20.552], [6.455, 11.072, 17.696], [11.856, 3.649, 19.321], [11.804, 5.766, 20.704], [13.66, 4.695, 17.87], [10.036, 6.787, 19.18], [10.065, 8.909, 20.547], [11.893, 7.742, 17.698], [8.214, 9.942, 19.177], [8.216, 11.984, 20.699], [9.969, 11.072, 17.692], [5.457, 0.001, 15.34], [2.73, 4.716, 15.386], [-0.002, 0.001, 15.34], [-2.723, 4.713, 15.34], [2.726, 9.546, 15.34], [5.496, 4.793, 15.415], [-2.722, 9.473, 15.375], [-0.041, 4.797, 15.416], [1.274, 7.076, 15.416], [4.047, 2.283, 15.415], [-4.114, 7.06, 15.376], [-1.454, 2.306, 15.339], [4.182, 7.073, 15.415], [6.904, 2.307, 15.329], [-1.343, 7.068, 15.389], [1.415, 2.281, 15.414], [2.725, 7.866, 13.36], [5.45, 3.146, 13.36], [-2.725, 7.866, 13.36], [0.0, 3.146, 13.36], [5.45, 7.866, 13.314], [8.175, 3.146, 13.314], [0.0, 7.866, 13.314], [2.725, 3.146, 13.314], [4.087, 5.506, 13.314], [6.812, 0.787, 13.314], [-1.362, 5.506, 13.314], [1.362, 0.787, 13.314], [6.812, 5.506, 13.314], [9.537, 0.787, 13.314], [1.362, 5.506, 13.314], [4.087, 0.787, 13.314], [5.45, 6.293, 11.242], [8.175, 1.573, 11.242], [0.0, 6.293, 11.242], [2.725, 1.573, 11.242], [-2.725, 6.293, 11.263], [0.0, 1.573, 11.263], [2.725, 6.293, 11.263], [5.45, 1.573, 11.263], [6.812, 3.933, 11.263], [4.087, 8.653, 11.263], [1.362, 3.933, 11.263], [-1.362, 8.653, 11.263], [-1.362, 3.933, 11.263], [-4.087, 8.653, 11.263], [4.087, 3.933, 11.263], [1.362, 8.653, 11.263], [-2.725, 4.72, 9.21], [0.0, 0.0, 9.21], [2.725, 4.72, 9.21], [5.45, 0.0, 9.21], [0.0, 4.72, 9.171], [-2.725, 9.439, 9.171], [5.45, 4.72, 9.171], [2.725, 9.439, 9.171], [-1.362, 2.36, 9.171], [-4.087, 7.08, 9.171], [4.087, 2.36, 9.171], [1.362, 7.08, 9.171], [1.362, 2.36, 9.171], [-1.362, 7.08, 9.171], [6.812, 2.36, 9.171], [4.087, 7.08, 9.171], [0.0, 3.146, 7.075], [-2.725, 7.866, 7.075], [5.45, 3.146, 7.075], [2.725, 7.866, 7.075], [2.725, 3.146, 7.154], [0.0, 7.866, 7.154], [8.175, 3.146, 7.154], [5.45, 7.866, 7.154], [1.362, 0.787, 7.154], [-1.362, 5.506, 7.154], [6.812, 0.787, 7.154], [4.087, 5.506, 7.154], [4.087, 0.787, 7.154], [1.362, 5.506, 7.154], [9.537, 0.787, 7.154], [6.812, 5.506, 7.154]]}}, {"contact_thickness": "6 planes", "contact_strains": [0.0368, 0.0368], "area_A2": 102.89, "weight": 0.5, "values": {"electron_barrier_eV": 0.281, "hole_barrier_eV": 1.772, "work_function_of_slab_underside_eV": 4.815, "vacuum_level_change_on_adding_sheet_eV": 0.227, "rigid_work_of_separation_J_per_m2": 0.888, "spacing_between_outer_planes_A": 2.303}, "largest_force_eV_per_A": 0.019, "structure_from_learned_potential": {"cell_A": [[10.9, 0.0, 0.0], [-5.45, 9.439, 0.0], [0.0, 0.0, 29.869]], "symbols": ["Hf", "S", "S", "Hf", "S", "S", "Hf", "S", "S", "Hf", "S", "S", "Hf", "S", "S", "Hf", "S", "S", "Hf", "S", "S", "Hf", "S", "S", "Hf", "S", "S", "Au", "Au", "Au", "Au", "Cu", "Cu", "Cu", "Cu", "Cu", "Cu", "Cu", "Cu", "Cu", "Cu", "Cu", "Cu", "Au", "Au", "Au", "Au", "Cu", "Cu", "Cu", "Cu", "Cu", "Cu", "Cu", "Cu", "Cu", "Cu", "Cu", "Cu", "Au", "Au", "Au", "Au", "Cu", "Cu", "Cu", "Cu", "Cu", "Cu", "Cu", "Cu", "Cu", "Cu", "Cu", "Cu", "Au", "Au", "Au", "Au", "Cu", "Cu", "Cu", "Cu", "Cu", "Cu", "Cu", "Cu", "Cu", "Cu", "Cu", "Cu", "Au", "Au", "Au", "Au", "Cu", "Cu", "Cu", "Cu", "Cu", "Cu", "Cu", "Cu", "Cu", "Cu", "Cu", "Cu", "Au", "Au", "Au", "Au", "Cu", "Cu", "Cu", "Cu", "Cu", "Cu", "Cu", "Cu", "Cu", "Cu", "Cu", "Cu"], "positions_A": [[4.578, 3.644, 21.489], [4.634, 5.765, 22.867], [6.31, 4.683, 19.876], [2.77, 6.778, 21.488], [2.767, 8.953, 22.762], [4.537, 7.762, 19.878], [0.949, 9.931, 21.28], [1.013, 11.994, 22.759], [2.774, 10.976, 19.762], [8.218, 3.642, 21.28], [8.22, 5.714, 22.734], [10.126, 4.679, 19.877], [6.406, 6.787, 21.338], [6.386, 8.892, 22.739], [8.22, 7.833, 19.79], [4.589, 9.93, 21.29], [4.522, 11.996, 22.763], [6.44, 11.059, 19.881], [11.859, 3.643, 21.491], [11.804, 5.766, 22.866], [13.667, 4.686, 20.052], [10.034, 6.786, 21.336], [10.056, 8.893, 22.734], [11.903, 7.759, 19.876], [8.219, 9.93, 21.34], [8.219, 11.973, 22.869], [9.993, 11.061, 19.878], [5.454, -0.003, 17.476], [2.73, 4.716, 17.519], [-0.004, 0.001, 17.476], [-2.721, 4.718, 17.475], [2.722, 9.54, 17.46], [5.489, 4.791, 17.538], [-2.726, 9.484, 17.486], [-0.031, 4.798, 17.537], [1.277, 7.064, 17.537], [4.041, 2.287, 17.537], [-4.127, 7.055, 17.487], [-1.454, 2.309, 17.457], [4.178, 7.06, 17.534], [6.894, 2.312, 17.448], [-1.336, 7.063, 17.504], [1.422, 2.287, 17.535], [2.725, 7.866, 15.452], [5.45, 3.146, 15.452], [-2.725, 7.866, 15.452], [0.0, 3.146, 15.452], [5.45, 7.866, 15.434], [8.175, 3.146, 15.434], [0.0, 7.866, 15.434], [2.725, 3.146, 15.434], [4.087, 5.506, 15.434], [6.812, 0.787, 15.434], [-1.362, 5.506, 15.434], [1.362, 0.787, 15.434], [6.812, 5.506, 15.434], [9.537, 0.787, 15.434], [1.362, 5.506, 15.434], [4.087, 0.787, 15.434], [5.45, 6.293, 13.335], [8.175, 1.573, 13.335], [0.0, 6.293, 13.335], [2.725, 1.573, 13.335], [-2.725, 6.293, 13.344], [0.0, 1.573, 13.344], [2.725, 6.293, 13.344], [5.45, 1.573, 13.344], [6.812, 3.933, 13.344], [4.087, 8.653, 13.344], [1.362, 3.933, 13.344], [-1.362, 8.653, 13.344], [-1.362, 3.933, 13.344], [-4.087, 8.653, 13.344], [4.087, 3.933, 13.344], [1.362, 8.653, 13.344], [-2.725, 4.72, 11.236], [0.0, 0.0, 11.236], [2.725, 4.72, 11.236], [5.45, 0.0, 11.236], [0.0, 4.72, 11.236], [-2.725, 9.439, 11.236], [5.45, 4.72, 11.236], [2.725, 9.439, 11.236], [-1.362, 2.36, 11.236], [-4.087, 7.08, 11.236], [4.087, 2.36, 11.236], [1.362, 7.08, 11.236], [1.362, 2.36, 11.236], [-1.362, 7.08, 11.236], [6.812, 2.36, 11.236], [4.087, 7.08, 11.236], [0.0, 3.146, 9.165], [-2.725, 7.866, 9.165], [5.45, 3.146, 9.165], [2.725, 7.866, 9.165], [2.725, 3.146, 9.123], [0.0, 7.866, 9.123], [8.175, 3.146, 9.123], [5.45, 7.866, 9.123], [1.362, 0.787, 9.123], [-1.362, 5.506, 9.123], [6.812, 0.787, 9.123], [4.087, 5.506, 9.123], [4.087, 0.787, 9.123], [1.362, 5.506, 9.123], [9.537, 0.787, 9.123], [6.812, 5.506, 9.123], [2.725, 1.573, 7.0], [0.0, 6.293, 7.0], [8.175, 1.573, 7.0], [5.45, 6.293, 7.0], [5.45, 1.573, 7.085], [2.725, 6.293, 7.085], [0.0, 1.573, 7.085], [-2.725, 6.293, 7.085], [-1.362, 8.653, 7.085], [1.362, 3.933, 7.085], [4.087, 8.653, 7.085], [6.812, 3.933, 7.085], [1.362, 8.653, 7.085], [4.087, 3.933, 7.085], [-4.087, 8.653, 7.085], [-1.362, 3.933, 7.085]]}, "structure_after_dft": {"cell_A": [[10.9, 0.0, 0.0], [-5.45, 9.439, 0.0], [0.0, 0.0, 29.869]], "symbols": ["Hf", "S", "S", "Hf", "S", "S", "Hf", "S", "S", "Hf", "S", "S", "Hf", "S", "S", "Hf", "S", "S", "Hf", "S", "S", "Hf", "S", "S", "Hf", "S", "S", "Au", "Au", "Au", "Au", "Cu", "Cu", "Cu", "Cu", "Cu", "Cu", "Cu", "Cu", "Cu", "Cu", "Cu", "Cu", "Au", "Au", "Au", "Au", "Cu", "Cu", "Cu", "Cu", "Cu", "Cu", "Cu", "Cu", "Cu", "Cu", "Cu", "Cu", "Au", "Au", "Au", "Au", "Cu", "Cu", "Cu", "Cu", "Cu", "Cu", "Cu", "Cu", "Cu", "Cu", "Cu", "Cu", "Au", "Au", "Au", "Au", "Cu", "Cu", "Cu", "Cu", "Cu", "Cu", "Cu", "Cu", "Cu", "Cu", "Cu", "Cu", "Au", "Au", "Au", "Au", "Cu", "Cu", "Cu", "Cu", "Cu", "Cu", "Cu", "Cu", "Cu", "Cu", "Cu", "Cu", "Au", "Au", "Au", "Au", "Cu", "Cu", "Cu", "Cu", "Cu", "Cu", "Cu", "Cu", "Cu", "Cu", "Cu", "Cu"], "positions_A": [[4.569, 3.651, 21.403], [4.629, 5.767, 22.79], [6.289, 4.703, 19.777], [2.764, 6.778, 21.409], [2.762, 8.97, 22.638], [4.533, 7.744, 19.782], [0.944, 9.935, 21.156], [1.016, 11.995, 22.634], [2.767, 10.984, 19.61], [8.214, 3.648, 21.156], [8.213, 5.7, 22.631], [10.139, 4.701, 19.784], [6.391, 6.787, 21.266], [6.364, 8.908, 22.631], [8.216, 7.838, 19.704], [4.585, 9.935, 21.161], [4.509, 11.996, 22.638], [6.456, 11.075, 19.782], [11.858, 3.651, 21.409], [11.8, 5.769, 22.794], [13.66, 4.695, 19.962], [10.037, 6.787, 21.27], [10.066, 8.91, 22.631], [11.894, 7.742, 19.784], [8.214, 9.944, 21.267], [8.216, 11.981, 22.789], [9.968, 11.074, 19.777], [5.455, -0.0, 17.439], [2.73, 4.716, 17.48], [-0.0, -0.0, 17.439], [-2.722, 4.715, 17.439], [2.726, 9.542, 17.431], [5.494, 4.794, 17.506], [-2.722, 9.472, 17.467], [-0.039, 4.798, 17.506], [1.274, 7.073, 17.506], [4.045, 2.284, 17.506], [-4.113, 7.061, 17.468], [-1.451, 2.308, 17.43], [4.182, 7.071, 17.505], [6.901, 2.309, 17.421], [-1.344, 7.069, 17.481], [1.417, 2.282, 17.505], [2.725, 7.866, 15.448], [5.45, 3.146, 15.448], [-2.725, 7.866, 15.448], [0.0, 3.146, 15.448], [5.45, 7.866, 15.41], [8.175, 3.146, 15.41], [0.0, 7.866, 15.41], [2.725, 3.146, 15.41], [4.087, 5.506, 15.41], [6.812, 0.787, 15.41], [-1.362, 5.506, 15.41], [1.362, 0.787, 15.41], [6.812, 5.506, 15.41], [9.537, 0.787, 15.41], [1.362, 5.506, 15.41], [4.087, 0.787, 15.41], [5.45, 6.293, 13.342], [8.175, 1.573, 13.342], [0.0, 6.293, 13.342], [2.725, 1.573, 13.342], [-2.725, 6.293, 13.351], [0.0, 1.573, 13.351], [2.725, 6.293, 13.351], [5.45, 1.573, 13.351], [6.812, 3.933, 13.351], [4.087, 8.653, 13.351], [1.362, 3.933, 13.351], [-1.362, 8.653, 13.351], [-1.362, 3.933, 13.351], [-4.087, 8.653, 13.351], [4.087, 3.933, 13.351], [1.362, 8.653, 13.351], [-2.725, 4.72, 11.271], [0.0, 0.0, 11.271], [2.725, 4.72, 11.271], [5.45, 0.0, 11.271], [0.0, 4.72, 11.274], [-2.725, 9.439, 11.274], [5.45, 4.72, 11.274], [2.725, 9.439, 11.274], [-1.362, 2.36, 11.274], [-4.087, 7.08, 11.274], [4.087, 2.36, 11.274], [1.362, 7.08, 11.274], [1.362, 2.36, 11.274], [-1.362, 7.08, 11.274], [6.812, 2.36, 11.274], [4.087, 7.08, 11.274], [0.0, 3.146, 9.225], [-2.725, 7.866, 9.225], [5.45, 3.146, 9.225], [2.725, 7.866, 9.225], [2.725, 3.146, 9.19], [0.0, 7.866, 9.19], [8.175, 3.146, 9.19], [5.45, 7.866, 9.19], [1.362, 0.787, 9.19], [-1.362, 5.506, 9.19], [6.812, 0.787, 9.19], [4.087, 5.506, 9.19], [4.087, 0.787, 9.19], [1.362, 5.506, 9.19], [9.537, 0.787, 9.19], [6.812, 5.506, 9.19], [2.725, 1.573, 7.088], [0.0, 6.293, 7.088], [8.175, 1.573, 7.088], [5.45, 6.293, 7.088], [5.45, 1.573, 7.174], [2.725, 6.293, 7.174], [0.0, 1.573, 7.174], [-2.725, 6.293, 7.174], [-1.362, 8.653, 7.174], [1.362, 3.933, 7.174], [4.087, 8.653, 7.174], [6.812, 3.933, 7.174], [1.362, 8.653, 7.174], [4.087, 3.933, 7.174], [-4.087, 8.653, 7.174], [-1.362, 3.933, 7.174]]}}], "notes_on_the_results": {"known_limit": "For monolayer HfS₂ on Cu₃Au(111), the barriers depend on where in the sheet its HSE06 edges are lined up. If r²SCAN+rVV10's potential is read at the face that is away from the contact, in place of the innermost atoms, the electron barrier is about 0.17 eV lower, and the hole barrier as much higher, which is 8% of the sheet's gap. Which reading is the better is untested here, so that is an uncertainty, and not a correction. Both come from the same runs of our DFT code, and differ because the contact doesn't shift the potential evenly through the sheet.", "notes": ["in the slab's own method the sheet's conduction edge lies at +0.09 eV from the Fermi level, so with 0.1 eV of smearing electrons enter that band and hold the Fermi level there; the electron barrier uses HSE06's edge with its spin–orbit shift, which lies at +0.19 eV from that one", "some of the sheet's atoms lie about a bond's length from the contact's, so mixed states may lie in its gap"]}, "run_times": ["starting structure from the learned potential PET-MAD, 2 runs (107 to 123 atoms): 62 to 67 s each on 16 vCPUs (AMD EPYC).", "r²SCAN+rVV10 relaxation in our DFT code, 2 runs (107 to 123 atoms): 324 to 396 s each on 60 vCPUs (AMD EPYC).", "r²SCAN+rVV10 single point in our DFT code, 2 runs (107 to 123 atoms): 269 to 364 s each on 60 vCPUs (AMD EPYC).", "r²SCAN+rVV10 single points on the whole and its two parts in our DFT code, 2 runs (107 to 123 atoms): 294 to 423 s each on 60 vCPUs (AMD EPYC)."]}